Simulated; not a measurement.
{"formula": "NaLaCl4", "space_group": "C2/c", "property": "refractive index and optical absorption", "method": {"name": "r²SCAN+rVV10 by independent particles, moved to HSE06's gap, without excitons, local fields, phonons or spin–orbit coupling", "program": "dft", "known_error": "In our tests on 54 crystals with direct gaps over 1.2 eV, it missed the refractive index measured below the gap by 3% on average, while Abbe numbers were about a quarter too high, and absorption near the edge was often only half the measured."}, "notes": ["r²SCAN+rVV10 misplaces the f levels of La, so the transitions from or to them are unreliable.", "The onsets rest on HSE06's gap, which is too narrow in such halides, and leave out excitons, which lower a real edge and so take back part of that error. In our tests on five, that gap lay from 1.5 eV under the measured edge of absorption to 0.3 above it.", "The remaining notes are on the crystal's structure and ground state.", "The gap of a halide in r²SCAN+rVV10 is typically 25 to 35% too narrow, by our tests."], "structure": {"cell": {"a": 8.745, "b": 13.458, "c": 6.764, "beta": 128.67}, "sites": [["Na", "4e", 0, 0.071, 0.25], ["La", "4e", 0, 0.6314, 0.25], ["Cl", "8f", 0.1406, 0.2095, 0.1147], ["Cl", "8f", 0.2203, 0.4634, 0.2469]], "relaxed_in": "r²SCAN+rVV10", "starting_structure": "a calculated one from the Alexandria database"}, "values": {"refractive_index_at_long_wavelengths": 1.75, "electronic_permittivity": 3.06, "refractive_index_at_589_nm": 1.77, "refractive_index_at_589_nm_by_polarisation": {"at 8° from c": 1.75, "nearly perpendicular to the bc plane": 1.78, "along b": 1.79}, "birefringence_at_long_wavelengths": 0.033, "birefringence_at_589_nm": 0.036, "abbe_number": 43, "onset_of_direct_absorption_at_1_per_μm_eV": 6.14, "onset_above_band_gap_eV": 0.1, "onset_of_direct_absorption_at_10_per_μm_eV": 6.22, "direct_absorption_at_589_nm_per_μm": 0, "efficiency_of_an_ideal_solar_cell_0.5_μm_thick_by_direct_absorption_percent": 0.0}, "ground_state": {"method": "r²SCAN+rVV10", "program": "dft", "energy_above_hull_meV_per_atom": 26, "magnetic_order": "none"}, "notes_on_the_results": {"notes": ["Every transition is moved up by 1.46 eV, which makes the least direct gap 6.09 eV, as in HSE06. The band gap in HSE06 is 6.04 eV, and without phonons nothing is absorbed between the two.", "The transition across r²SCAN+rVV10's least direct gap, at Γ, is weak: its Kane energy 2|p|²/m is 0.10 eV, as a mean over polarisations. That is summed over the 3 transitions within about 0.03 eV of the lowest. The first transition at that point whose mean Kane energy is 1 eV or more lies 1.15 eV higher.", "The polarisations' onsets lie close together: their spread, from where one reaches 1 per μm to where all do, is 0.04 eV.", "Up to 13 eV, the mean ε₂, smoothed by 0.1 eV, has peaks of 1.6 at 6.4 eV and 5.4 at 9.3 eV."]}, "run_times": {"this_property": ["HSE06 single point with band energies (12 atoms, 3×3×3 k-mesh, bands at 8 k-points): 14 s on 16 vCPUs (Intel Xeon).", "r²SCAN+rVV10 single point with independent-particle optics (12 atoms, 60 k-points, 129 bands, k·p interpolation between the k-points): 99 s on 4 vCPUs (Intel Xeon).", "r²SCAN+rVV10 single point with independent-particle optics (12 atoms, 60 k-points, 1 k-point for the optics, 56 empty bands): 49 s on 4 vCPUs (Intel Xeon).", "Together these used 14 vCPU-minutes."]}}